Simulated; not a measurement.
{"formula": "CaZrTi2O7", "space_group": "P-1", "property": "elastic stiffness", "method": {"name": "r²SCAN, from the stresses under strains of about 1% with the atoms relaxed, at 0 K", "program": "dft", "known_error": "In our tests of r²SCAN on semiconductors and insulators without moments, the bulk modulus was typically 6% from the measured one (167 crystals), and the shear modulus 4%, mostly too high (57)."}, "notes": ["The constants are the independent ones, in Voigt's notation, with x along a and y in the plane of a and b.", "The first three moduli are a polycrystal's, as Hill's means of Reuss's and Voigt's bounds, and they give the sound speeds and the Debye temperature. The hydrostatic bulk modulus is a single crystal's, in the limit of zero pressure. The minimum conductivity is Cahill's estimate of what vibrations alone would carry in the same solid fully disordered, at high temperature, and isn't the crystal's.", "An elastically stable crystal can still have unstable vibrations.", "The remaining notes are on the crystal's structure and ground state.", "In a wide-gap oxide of Ti, V, Nb, Ta, Mo or W, the gap in r²SCAN is typically 0 to 15% below the measured edge of absorption, by our tests."], "structure": {"cell": {"a": 7.208, "b": 7.234, "c": 11.358, "alpha": 81.01, "beta": 80.86, "gamma": 60.6}, "sites": [["Ca", "2i", -0.0001, 0.2545, 0.4901], ["Ca", "2i", 0.2524, -0.0005, 0.9997], ["Zr", "2i", 0.2555, 0.4982, 0.9751], ["Zr", "2i", 0.4981, 0.2566, 0.4733], ["Ti", "2i", 0.0828, 0.9789, 0.753], ["Ti", "2i", 0.1275, 0.3758, 0.7458], ["Ti", "2i", 0.3575, 0.1349, 0.2479], ["Ti", "2i", 0.3736, 0.6297, 0.2516], ["O", "2i", 0.0395, 0.3806, 0.9174], ["O", "2i", 0.0672, 0.7218, 0.2857], ["O", "2i", 0.0778, 0.3386, 0.2821], ["O", "2i", 0.1098, 0.8281, 0.9014], ["O", "2i", 0.1628, 0.894, 0.6037], ["O", "2i", 0.21, 0.3766, 0.5709], ["O", "2i", 0.2447, 0.9454, 0.222], ["O", "2i", 0.2986, 0.0561, 0.7778], ["O", "2i", 0.3396, 0.4256, 0.7915], ["O", "2i", 0.3778, 0.6183, 0.0824], ["O", "2i", 0.3803, 0.2037, 0.0737], ["O", "2i", 0.3791, 0.6245, 0.4206], ["O", "2i", 0.3827, 0.0356, 0.4158], ["O", "2i", 0.4441, 0.3357, 0.2905]], "relaxed_in": "r²SCAN", "starting_structure": "a calculated one from the Materials Project"}, "values": {"bulk_modulus_GPa": 174, "shear_modulus_GPa": 92.0, "young_modulus_GPa": 235, "poisson_ratio": 0.28, "elastically_stable": true, "elastic_constants_GPa": {"C11": 264, "C12": 99.7, "C13": 133, "C22": 273, "C23": 131, "C33": 321, "C44": 108, "C55": 109, "C66": 84.4, "C14": -1.7, "C15": 5.6, "C16": 12.3, "C24": -3.7, "C25": 1.9, "C26": 3.7, "C34": -4.7, "C35": 2.9, "C36": -1.6, "C45": -0.5, "C46": 0.5, "C56": -1.5}, "density_g_per_cm3": 4.44, "hydrostatic_bulk_modulus_GPa": 172, "bulk_modulus_bounds_GPa": [172, 176], "shear_modulus_bounds_GPa": [90.7, 93.2], "universal_anisotropy_index": 0.16, "bulk_over_shear_modulus": 1.89, "young_moduli_along_x_y_z_GPa": [197, 209, 225], "linear_compressibilities_along_x_y_z_per_TPa": [2.35, 2.22, 1.23], "longitudinal_sound_speed_km_per_s": 8.18, "transverse_sound_speed_km_per_s": 4.55, "mean_sound_speed_km_per_s": 5.07, "debye_temperature_K": 668, "minimum_lattice_thermal_conductivity_W_per_m_K": 1.9}, "ground_state": {"method": "r²SCAN", "program": "dft", "energy_above_hull_meV_per_atom": 0, "magnetic_order": "none"}, "run_times": {"this_property": ["r²SCAN relaxation in a fixed cell for the elastic constants, 6 runs (44 atoms, 48 k-points): from 6 s (6 steps) to 6 s (7 steps) on one H100 GPU, summing to 35 s.", "r²SCAN relaxation in a fixed cell for the elastic constants, 7 runs (44 atoms, 48 k-points): from 25 s (3 steps) to 81 s (6 steps) on 16 vCPUs, summing to 6.5 min.", "Together these used 1.7 vCPU-hours and 35 s of an H100."]}}